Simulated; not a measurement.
{"title": "Diffusion of Ag through Ti₃SiC₂, by Si vacancies", "series": ["Ag in conducting carbides, on a non-metal's site", "Guests in Ti₃SiC₂, on the Si site"], "method": "Plane-wave PAW DFT in our DFT code, in a neutral periodic cell of the ideal crystal, of fixed size, at 0 K, with no zero-point energy or spin–orbit coupling. The learned potential PET-OMat-S 1.0 proposed starting structures, and gives none of the values. r²SCAN relaxed them with quicker settings: a 2×2×2 k-mesh, a smearing of 0.2 eV, coarser grids, larger cores for a host's late metals, and plane waves that fade out around 390 eV. r²SCAN's energies are single points at those structures, on a 6×6×4 mesh (interpolated from a coarser one) with that cutoff at 450 eV and a search for lower electronic and magnetic states, and are extrapolated from a smearing of 0.1 eV to none. PBEsol, RPBE and optB86b-vdW gave single points on the coarse mesh, with spin only where r²SCAN has moments and with those structures stretched to each one's own lattice, and take r²SCAN's correction for the mesh. ", "search": "The potential found 6 forms and tried 36 paths between them. r²SCAN then made 5 relaxations, screened the saddles that could matter by single points, and made 4 climbing-image elastic bands, from bent starts. No saddle's vibrations were calculated. The search allows one vacancy, within 6.1 Å of the guest, and at most one host atom on a wrong site, so it leaves out clusters of vacancies. This is diffusion through the perfect lattice, while in a real film grain boundaries are often much faster.", "definitions": "The migration barrier is the highest saddle of the lowest path found on which the guest can travel without end, over the defect's lowest form. The pair has to travel as a whole, so the vacancy must also get round the guest, or leave it and come back. A binding energy is positive where the two attract. The activation energies are the highest saddle over the lone guest on its site, with and without the cost of making the vacancy, and hold at low temperature while few guests are paired. But where a vacancy costs less than the binding energy, most guests on these sites are paired in equilibrium, so the one with equilibrium vacancies counts from the pair, and equals the migration barrier. Clusters aren't allowed for. A guest that prefers another sort of site has to pay that difference too. A removed host atom joins its own pure element (hexagonal close-packed Ti; diamond-cubic Si; diamond), so energies for different sites aren't for one equilibrium. A relaxation volume is by how much the defect would swell the crystal at a fixed shape (which the bulk modulus also assumes), and directions are on the conventional cell's three axes.", "known_errors": "Against measurements, the main method's activation energies with equilibrium vacancies, taken at a pure element's chemical potential or midway between the two and not at these records' narrower limits, were 51% off on average (2.25 eV, and at worst 101% too high, for Mo in MoSi₂) for 10 cases in TiC, ZrC, NbC, NiAl, MoSi₂, TiSi₂, CoSi₂ and TiN, and 9 were too high. That misses our mark for the values. The other functionals erred alike. The cell's size and the search's limits explain a part. The rest, which wasn't tested, is probably that real samples are off stoichiometry, and diffuse by clusters of defects or along boundaries. So diffusion in a real film may be many decades faster. The barrier wasn't checked apart from the other terms. In tests, a final mesh 1.6 times as dense moved 9 barriers by 0.01 eV on average (0.4% of their size, and 0.03 eV at most), and 21 vacancies' formation energies by 0.03 eV on average (1.4% of their size, and 0.13 eV at most). Cells of twice the size moved 14 barriers by 0.09 eV on average (3.0% of their size, and 0.39 eV at most), and 12 vacancies' formation energies by 0.07 eV on average (2.3% of their size, and 0.29 eV at most). VASP in our DFT code's place moved 7 barriers by 0.01 eV on average (0.3% of their size, and 0.02 eV at most), and 4 vacancies' formation energies by 0.01 eV on average (0.3% of their size, and 0.02 eV at most). The search can miss a lower path or form. Of 53 routes that a test searched again, twice as hard and with other potentials, 4 ended with a saddle or a resting form over 0.1 eV lower, and 2 with one that much higher, by up to 23% of the barrier. Binding energies are less sure in proportion. The denser mesh moved 7 of them by 0.03 eV on average (9% of their size, and 0.06 eV at most), and the larger cells moved 10 by 0.04 eV (10%, and 0.14 eV at most).", "host": {"name": "Ti₃SiC₂", "structure": "layered MAX phase", "space_group": "P6_3/mmc (194)", "r²SCAN lattice constants, Å": [3.067, 3.067, 17.681], "r²SCAN bulk modulus, GPa": 193, "supercell": "192 sites, at least 12.27 Å from their images", "formation energy, eV per atom": {"r²SCAN": -0.97, "PBEsol": -0.93, "RPBE": -0.86, "optB86b-vdW": -0.93}, "r²SCAN mean Bader charges, e": {"Ti": 1.63, "Si": -1.05, "C": -1.92}}, "values": {"migration barrier, eV": {"r²SCAN": 0.64, "PBEsol": 0.72, "RPBE": 0.7, "optB86b-vdW": 0.68}, "vacancy's formation energy, eV": {"against pure Si": {"r²SCAN": 2.04, "PBEsol": 2.48, "RPBE": 1.96, "optB86b-vdW": 2.3}}, "activation energy with equilibrium vacancies, eV": {"against pure Si": {"r²SCAN": 2.71, "PBEsol": 3.2, "RPBE": 2.67, "optB86b-vdW": 3.0}}, "binding energy of the lowest pair, eV": {"r²SCAN": -0.03, "PBEsol": 0.0, "RPBE": -0.01, "optB86b-vdW": -0.03}, "activation energy at a fixed concentration of vacancies, eV": {"r²SCAN": 0.67, "PBEsol": 0.72, "RPBE": 0.71, "optB86b-vdW": 0.71}, "r²SCAN binding energy of a pair 5.31 Å apart, eV": -0.03, "the path's highest hop that moves the guest": {"in which": "the guest moves 2.96 Å", "its top over the lowest pair, eV": {"r²SCAN": 0.47, "PBEsol": 0.46, "RPBE": 0.44, "optB86b-vdW": 0.43}}, "directions": "That barrier is for travel within the (0 0 1) plane or any equivalent. No way in all three dimensions was established. A vacancy that goes further than 6.1 Å from the guest wasn't tried, and might open more directions at that barrier.", "agreement": "r²SCAN, PBEsol, RPBE and optB86b-vdW put the migration barrier from 0.64 to 0.72 eV, a spread of 12% of r²SCAN's value."}, "rates": {"about": "Each is log₁₀ of a rate in s⁻¹, as ν exp(−E/kT) with that functional's energy. ν is 3.3 THz, the frequency in a sine-shaped well of the limiting hop's r²SCAN height, length and mass. That leaves out the entropy and the number of equivalent hops, which can add two or more decades, and an error of 0.1 eV is 0.75 decades at 400 °C.", "one pair's passages over the highest saddle": {"100 °C": {"r²SCAN": 3.9, "PBEsol": 2.8, "RPBE": 3.1, "optB86b-vdW": 3.4}, "400 °C": {"r²SCAN": 7.7, "PBEsol": 7.1, "RPBE": 7.3, "optB86b-vdW": 7.4}, "800 °C": {"r²SCAN": 9.5, "PBEsol": 9.1, "RPBE": 9.2, "optB86b-vdW": 9.3}}}, "the lowest form, in r²SCAN": {"form": "The guest is on a site of Si, 0.01 Å from its centre. Empty site: Si (5.3 Å from the guest).", "guest's nearest atoms' distances, Å": {"Ti": [2.77, 2.77, 2.77, 2.77, 2.77, 2.77], "Si": [2.89, 2.89, 2.96, 2.97, 2.99, 3.0]}, "guest's Bader charge, e": -0.92, "guest's Bader volume, Å³": 20.2, "guest's moment, μB": 0.0, "relaxation volume, Å³": 6.7, "atoms around the guest (x y z from it, Å)": "Ti -1.53 0.91 2.12; Ti -1.53 0.90 -2.12; Ti 0.02 -1.78 2.12; Ti 0.02 -1.78 -2.12; Ti 1.56 0.90 -2.11; Ti 1.56 0.90 2.11; Si -1.46 -2.49 0.00; Si -2.89 -0.02 0.00; Si 1.42 -2.60 0.00; Si -1.54 2.53 0.00; Si 1.53 2.57 0.00; Si 3.00 0.03 0.00"}, "the highest saddle, in r²SCAN": {"on a hop in which": "an atom of Si moves 2.85 Å", "that atom's nearest atoms' distances, Å": {"Ag": [2.45], "Ti": [2.53, 2.54, 2.85, 2.85, 2.85, 2.85], "Si": [3.1]}, "guest's nearest atoms' distances, Å": {"Si": [2.45, 2.71, 2.71, 3.06, 3.06], "Ti": [2.63, 2.63, 2.82, 2.83, 2.83, 2.83]}, "guest's Bader charge, e": -1.08, "guest's Bader volume, Å³": 19.9, "guest's moment, μB": 0.0, "relaxation volume, Å³": 8.8, "atoms around the guest (x y z from it, Å)": "Si 2.13 -1.22 0.00; Ti -1.31 0.76 2.15; Ti -1.31 0.76 -2.16; Si -2.71 -0.10 0.00; Si -1.27 2.40 0.00; Ti 0.29 -1.90 2.07; Ti 0.29 -1.90 -2.07; Ti 1.79 0.71 2.07; Ti 1.79 0.71 -2.07; Si -1.25 -2.79 0.00; Si 1.80 2.48 0.00"}, "path": {"about": "Energies here are r²SCAN's with the quicker settings, over form A, which is the lowest with the final ones. These hops can be repeated without end, and each round advances the guest by 2.66 Å along [1 2 0] on average.", "forms": {"A": {"energy, eV": 0.0, "form": "The guest is on a site of Si, 0.01 Å from its centre. Empty site: Si (5.3 Å from the guest)."}, "B": {"energy, eV": 0.12, "form": "The guest is on a site of Si, 0.05 Å from its centre. Empty site: Si (3.0 Å from the guest)."}}, "hops": [{"from": "B", "to": "B", "in which": "an atom of Si moves 2.85 Å", "top, eV": 0.62}, {"from": "B", "to": "B", "in which": "an atom of Si moves 2.88 Å", "top, eV": 0.58}, {"from": "B", "to": "B", "in which": "the guest moves 2.96 Å", "top, eV": 0.4}]}, "run_times": ["r²SCAN relaxation of the perfect supercell, in our DFT code (192 atoms): 189 s on 16 vCPUs (AMD EPYC).", "r²SCAN single points at the full cutoff, on the fine mesh with a search for lower electronic states, and on the coarse mesh, in our DFT code, 9 runs (191 to 192 atoms): 809 to 2,870 s each on 32 vCPUs (AMD EPYC, Intel Xeon).", "single points in PBEsol, RPBE, optB86b-vdW, in our DFT code, 4 runs (191 to 192 atoms): 313 to 5,068 s each on 8 vCPUs (AMD EPYC, Intel Xeon).", "relaxations of a reference crystal or molecule in each functional, in our DFT code, 10 runs (1 to 12 atoms): 5 to 29 s each on 8 vCPUs (AMD EPYC, Intel Xeon).", "a search for forms and paths with the learned potential PET-OMat-S 1.0, which only proposes structures (191 atoms): 639 s on 8 vCPUs (Intel Xeon).", "a stretch of the search for the lowest path, which is many r²SCAN relaxations and elastic bands, in our DFT code, 3 runs (191 atoms): 4 to 4,220 s each on 16 vCPUs (AMD EPYC, Intel Xeon).", "single points in HSE06, in our DFT code (191 atoms): 150 s on one H100.", "a search for single sites' forms with the learned potential PET-OMat-S 1.0, which only proposes structures, 2 runs (191 to 192 atoms): 66 to 1,335 s each on 4 vCPUs (AMD EPYC, Intel Xeon).", "r²SCAN relaxations of one site, in our DFT code, 2 runs (191 to 192 atoms): 210 to 809 s each on 8 vCPUs (AMD EPYC, Intel Xeon)."]}